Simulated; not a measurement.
{"formula": "Ca2Ni2Sn", "space_group": "Immm", "property": "electric field gradients and quadrupole couplings", "method": {"name": "r²SCAN", "program": "our DFT code", "known_error": "In our tests on 74 crystals, 83 quadrupole couplings of various elements lay typically 10% from the measured ones, and within 25% four times in five, though small ones can be far off."}, "notes": ["The gradients are for atoms at rest. Vzz is the tensor's principal value of largest size. A coupling is the size of eQVzz/h, for the isotope's tabulated quadrupole moment Q (Stone, IAEA, INDC(NDS)-0833, 2021).", "Spin–orbit coupling is left out, which can move the gradients at and beside Sn. In our tests it moved some heavy elements' by next to nothing, and Bi's in Bi₂Se₃ by over half.", "The gradient at Ni is less sure than the known error says. In our repeats of gradients over 0.3 × 10²¹ V/m² that passed our other checks, our DFT code's and VASP's sizes differed by over a quarter at 17 of 48 sites of Ni and 12 of 44 of Ir, against 4% of all others."], "caution": "Some of these results are doubtful; see the notes after them.", "values": {"sites": {"Ca": {"Vzz_1e21_V_per_m2": -2.06, "asymmetry": 0.97, "Vzz_axis": "along c", "isotope": "43Ca", "quadrupole_coupling_size_MHz": 2.03, "highest_NQR_line_MHz": 0.391}, "Ni": {"Vzz_1e21_V_per_m2": -1.65, "asymmetry": 0.15, "isotope": "61Ni", "quadrupole_coupling_size_MHz": 6.48, "highest_NQR_line_MHz": 3.25}, "Sn": {"Vzz_1e21_V_per_m2": -5.7, "asymmetry": 0.62}}}, "structure": {"cell": {"a": 4.232, "b": 5.463, "c": 8.931}, "sites": [["Ca", "4i", 0, 0, 0.3001], ["Ni", "4g", 0, 0.2768, 0], ["Sn", "2b", 0, 0.5, 0.5]], "relaxed_in": "r²SCAN", "starting_structure": "a calculated one from the Alexandria database"}, "ground_state": {"method": "r²SCAN", "program": "our DFT code", "energy_above_hull_meV_per_atom": 103, "magnetic_order": "none"}, "notes_on_the_results": {"notes": ["At Ni and Sn, a coarser mesh of k-points may change the gradient by up to a quarter, or by 0.04 × 10²¹ V/m² where it is small.", "Where the asymmetry is near 1, Vzz's sign and axis say little.", "The remaining notes are on the crystal's structure and ground state.", "Another structure of this formula, one from Alexandria in space group C2/c, lies 9 meV per atom below the crystal."]}, "run_times": {"this_property": ["Our DFT code, r²SCAN single point with electric field gradients (5 atoms, 3,645 k-points): 11 s on 16 vCPUs (AMD EPYC).", "Our DFT code, r²SCAN single point with electric field gradients (5 atoms, 1,944 k-points): 55 s on 4 vCPUs (Intel Xeon).", "Together these used 6.6 vCPU-minutes."]}}